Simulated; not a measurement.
{"property": "formation energy and charge levels of a defect in a 2D semiconductor or insulator", "host": "monolayer MoSi₂N₄ (MoSi₂N₄ type (α₁))", "formula": "MoSi2N4", "defect": "Nb on a site of Mo", "symbol": "Nb_Mo", "series": ["Atoms on a site of Mo, in monolayer MoSi₂N₄, with what is put in changing", "Monolayers with Nb on the site of a cation, with the host changing"], "method": "Plane-wave PAW DFT in our DFT code, on a free-standing monolayer that repeats only in its plane, with no symmetry and no vibrations. r²SCAN+rVV10 made 56 rough relaxations in a cell of 112 sites at one k-point, from different sites, remade bonds, random moves and net spins, and from the lowest neutral shapes among 120 relaxations in the learned potential PET-MAD and in another. r²SCAN+rVV10 relaxed the lowest few at each charge in the main cell of 252 sites at Γ, and HSE06, which has no dispersion here, relaxed the lowest few of those, and each charge's shape at the next. r²SCAN+rVV10 also tried HSE06's lowest. rev-vdW-DF2 relaxed only r²SCAN+rVV10's lowest, or failing that HSE06's. Each of these three functionals has its own lattice, which is held. Forces were brought under 0.025 eV/Å. The charges from −2 to +2 were tried. The screened hybrid is a single point on HSE06's structure. It is r²SCAN with a share of exact exchange that follows the sheet's calculated screening, from 10% at short range to 100% at long range. Spin–orbit coupling is only in the values that name it, which are single points with any moment along the normal. Each listed charge's lowest state in the main cell was tested by our DFT code's search for lower electronic states. A charged cell is corrected to a lone defect by our own form of the dielectric-slab correction (after Komsa and others, Phys. Rev. X 4, 031044), with r²SCAN+rVV10's static polarisabilities and the far atoms' potentials.", "lab_check_and_known_error": "This kind missed its lab check for levels, sites and ionisation energies, and passed it for the type of doping. The levels were measured by tunnelling in Mo and W dichalcogenides on substrates, while these sheets are free, and are themselves uncertain by 0.1 to 0.35 eV. With spin–orbit shifts added, HSE06's one-electron levels missed 21 measured depths by 0.30 eV on average (14% of the gap, against a mark of 10%), mostly by being shallower, and ordered 87% of clearly different pairs rightly. Its charge transition levels missed 12 by 0.29 eV (15%), the screened hybrid's by 0.27 (14%), and both ordered only 55% rightly. HSE06 had the measured type of doping in 24 of 26 cases, and the site, shape or spin in 10 of 14, some of them measured on thicker crystals, and two hosts' ionisation energies missed by 3% on average. Before doubtful measurements were set aside those were 25 of 29, 10 of 15 and, for three hosts, 6%. No formation energy was checked against a measurement. In r²SCAN+rVV10, and mostly in Mo and W dichalcogenides, a cell about twice as large moved formation energies and levels by 0.02 eV on average (under 1% of the mean energy or gap), though a shallow carrier's can move by 0.2. In that functional VASP repeated 49 formation energies to 0.02 eV on average (0.7% of their mean size), and 99 levels to under 0.01 eV (0.3% of the gap). In 59 cases from across this kind, a search with three times the starts found an HSE06 state that was over 0.1 eV lower (4% of a typical gap) at 10 of 195 charges, by up to 0.85 eV, though at none in a Mo or W dichalcogenide.", "definitions": "A defect counts as named while its guests stay near their sites and no other atom leaves its own by most of a bond. Other defects of the same atoms, such as swaps, weren't searched in full. Charge transition levels are thermodynamic, between the lowest shapes and spins found at each charge, and include the weakly screened energy of charging a sheet in vacuum. Of the band gaps, only the screened hybrid's and G₀W₀'s have that energy too, so a level just beyond another method's edge (a negative depth) can be inside a free sheet's gap. The screened hybrid's depths can be a few tenths of an eV too large, as its gap is mostly wider than G₀W₀'s and lacks spin–orbit coupling. A substrate or a dielectric would narrow the gap, and make donors and acceptors shallower. A carrier spreads over the cell if its mean weight on the outer half of the atoms is over 60% of that on all. A charge that is only such a carrier isn't counted, and a method that doesn't hold a charge has no value for its levels. A defect that is positive at mid-gap acts as a donor, and one that is negative as an acceptor, while a neutral one may still be a deep trap. There two charges are given where a level lies within 0.1 eV, and a neutral defect's spread carrier counts as given up. The screening length is 2π times the in-plane polarisability. One-electron levels are Kohn–Sham eigenvalues above that method's valence band, aligned by the far atoms with no charge correction. They're among the ten bands on either side of the last filled one, less those that spread over the cell. Without spin or spin–orbit coupling each holds two electrons. HSE06's solid reservoirs have r²SCAN+rVV10's cells, which are scaled to its own minimum unless they hold layers, chains or molecules. In a limit that is rich in one of the host's elements, the monolayer sets the other's, and no further compound is considered. A method in which the monolayer is unstable against its elements has no such limits. Heights count from the bent sheet, and nearest atoms are in Å from the defect's middle, with z along the normal. Moments are Hirshfeld's. A small v is a vacancy.", "notes": ["At the charge +2, r²SCAN+rVV10 didn't hold a further hole at the defect.", "At the charge -2, r²SCAN+rVV10 didn't hold a further electron at the defect.", "In the screened hybrid the charge +1 is stable over less than 0.15 eV, which is within the method's error."], "host_values": {"lattice_constants_Å": {"HSE06": [2.883], "r²SCAN+rVV10": [2.89], "rev-vdW-DF2": [2.903]}, "bonds_in_HSE06_Å": {"Si–N": [1.73, 1.74], "Mo–N": [2.07]}, "band_gap_eV": {"HSE06": 2.28, "screened hybrid": 2.85, "r²SCAN+rVV10": 1.9, "rev-vdW-DF2": 1.77, "r²SCAN+rVV10 with spin–orbit coupling": 1.9, "G₀W₀ from r²SCAN, on HSE06's structure": 2.65}, "valence_band_from_the_vacuum_eV": {"HSE06": -5.79, "screened hybrid": -6.03, "r²SCAN+rVV10": -5.47, "rev-vdW-DF2": -5.58, "r²SCAN+rVV10 with spin–orbit coupling": -5.47}, "static_screening_length_in_r²SCAN+rVV10_Å": 49.4, "formation_energy_eV_per_formula_unit": {"HSE06": -7.01, "r²SCAN+rVV10": -7.9, "rev-vdW-DF2": -7.17}}, "formation_energy_when_neutral_eV": {"from bcc Nb and bcc Mo": {"HSE06": -0.26, "r²SCAN+rVV10": -0.32, "rev-vdW-DF2": -0.29}}, "charge_with_the_Fermi_level_at_mid_gap": {"HSE06": "-1", "screened hybrid": "-1", "r²SCAN+rVV10": "-1", "rev-vdW-DF2": "-1"}, "charges_stable_within_the_gap": {"HSE06": [0, -1], "screened hybrid": [1, 0, -1]}, "charge_transition_levels": [{"transition": "(+1/0)", "caution": "Some of these results are doubtful; see the notes after them.", "from_the_vacuum_eV": {"HSE06": -5.97, "screened hybrid": -5.89}, "above_the_valence_band_eV": {"HSE06": -0.17, "screened hybrid": 0.13}, "below_the_conduction_band_eV": {"HSE06": 2.46, "screened hybrid": 2.72}, "notes_on_the_results": {"caution": ["The defect overlaps its images, so this value depends on the cell's size."]}}, {"transition": "(0/-1)", "from_the_vacuum_eV": {"HSE06": -5.23, "screened hybrid": -5.17, "r²SCAN+rVV10": -5.02, "rev-vdW-DF2": -5.14, "r²SCAN+rVV10 with spin–orbit coupling": -5.02}, "above_the_valence_band_eV": {"HSE06": 0.56, "screened hybrid": 0.86, "r²SCAN+rVV10": 0.46, "rev-vdW-DF2": 0.44, "r²SCAN+rVV10 with spin–orbit coupling": 0.46}, "below_the_conduction_band_eV": {"HSE06": 1.72, "screened hybrid": 1.99, "r²SCAN+rVV10": 1.45, "rev-vdW-DF2": 1.32, "r²SCAN+rVV10 with spin–orbit coupling": 1.44}}], "agreement_of_the_methods": "HSE06, r²SCAN+rVV10 and rev-vdW-DF2 agree on the sign of the formation energy from the elements, and span 0.06 eV, or 19% of the largest. HSE06, screened hybrid, r²SCAN+rVV10 and rev-vdW-DF2 agree on its charge at mid-gap. From the vacuum, the 2 functionals' (+1/0) levels span 0.08 eV, or 4% of HSE06's gap. From the vacuum, the 4 functionals' (0/-1) levels span 0.21 eV, or 9% of HSE06's gap.", "states": [{"charge": 1, "method": "HSE06", "net_spin_μB": 0, "structure": "One Nb lies on a site of Mo, with 6 N at 2.10 Å and 6 Mo at 2.91 Å.", "Bader_charges_e": ["Nb +2.12"], "one_electron_levels_in_the_gap_eV": {"HSE06": ["0.24: empty, 52% on Mo, 34% on N, 7% on Si, 6% on Nb"]}, "charge_correction_eV": 1.05, "nearest_atoms": ["Nb 0.00 0.00 0.00", "N 0.00 1.70 1.23", "N -1.47 -0.85 1.23", "N -1.47 -0.85 -1.23", "N 0.00 1.70 -1.23", "N 1.47 -0.85 -1.23", "N 1.47 -0.85 1.23", "Mo -1.45 2.52 0.00", "Mo -2.91 -0.01 0.00", "Mo 1.46 -2.51 0.00", "Mo 2.91 -0.01 0.00", "Mo 1.45 2.52 0.00", "Mo -1.46 -2.52 0.00"]}, {"charge": 0, "method": "HSE06", "net_spin_μB": 1, "structure": "One Nb lies on a site of Mo, with 6 N at 2.10 Å and 6 Mo at 2.91 Å.", "largest_moments_μB": ["Nb 0.14", "Mo 0.07", "Mo 0.07", "Mo 0.07", "Mo 0.07", "Mo 0.07", "Mo 0.07"], "Bader_charges_e": ["Nb +2.11"], "one_electron_levels_in_the_gap_eV": {"HSE06": ["0.37: down, empty, 49% on Mo, 34% on N, 10% on Nb, 7% on Si"], "r²SCAN+rVV10 with spin–orbit coupling": ["0.15: empty"]}, "nearest_atoms": ["Nb 0.00 0.00 0.00", "N 0.00 1.70 1.23", "N -1.47 -0.85 -1.23", "N 0.00 1.70 -1.23", "N 1.47 -0.85 1.23", "N -1.47 -0.85 1.23", "N 1.47 -0.85 -1.23", "Mo -1.45 2.52 0.00", "Mo -2.91 0.00 0.00", "Mo 1.46 -2.51 0.00", "Mo 2.91 -0.01 0.00", "Mo 1.45 2.52 0.00", "Mo -1.46 -2.52 0.00"]}, {"charge": -1, "method": "HSE06", "net_spin_μB": 0, "structure": "One Nb lies on a site of Mo, with 6 N at 2.10 Å and 6 Mo at 2.90 Å.", "Bader_charges_e": ["Nb +2.09"], "one_electron_levels_in_the_gap_eV": {"HSE06": ["0.15: filled, 53% on Mo, 34% on N, 7% on Si, 6% on Nb"], "r²SCAN+rVV10 with spin–orbit coupling": ["0.14 (×2): filled"]}, "charge_correction_eV": 1.1, "nearest_atoms": ["Nb 0.00 0.00 0.00", "N 0.00 1.69 1.24", "N -1.47 -0.85 -1.24", "N 0.00 1.69 -1.24", "N 1.47 -0.85 1.24", "N 1.47 -0.85 -1.24", "N -1.47 -0.85 1.24", "Mo -1.45 2.51 0.00", "Mo 1.45 -2.51 0.00", "Mo 2.90 0.00 0.00", "Mo 1.45 2.51 0.00", "Mo -2.90 0.00 0.00", "Mo -1.45 -2.51 0.00"]}], "run_times": ["r²SCAN+rVV10 single point in our DFT code (112 atoms): 21 s on 4 vCPUs (AMD EPYC).", "r²SCAN+rVV10 rough relaxations of the search, up to eight in turn, in our DFT code, 14 runs (112 atoms): 52 to 2,378 s each on 4 vCPUs (AMD EPYC, Intel Xeon).", "relaxations with a learned potential, and not DFT (112 atoms): 8 s on one shared H100.", "relaxations with the learned potential PET-MAD, and not DFT (112 atoms): 136 s on 16 vCPUs (Intel Xeon).", "r²SCAN+rVV10 single point in our DFT code, 4 runs (252 atoms): 46 to 287 s each on 16 vCPUs (AMD EPYC, Intel Xeon).", "r²SCAN+rVV10 relaxation in our DFT code, 5 runs (252 atoms): 101 to 412 s each on 16 vCPUs (AMD EPYC, Intel Xeon).", "HSE06 single point in our DFT code (252 atoms): 15 s on one H200.", "HSE06 relaxation in our DFT code, 3 runs (252 atoms): 13 to 19 s each on one H200.", "HSE06 search for a lower electronic state in our DFT code, 3 runs (252 atoms): 53 to 67 s each on one H200.", "screened hybrid single point in our DFT code (252 atoms): 31 s on one H200.", "screened hybrid single point with a search for a lower electronic state in our DFT code, 2 runs (252 atoms): 54 to 130 s each on one H200.", "rev-vdW-DF2 single point in our DFT code (252 atoms): 52 s on 16 vCPUs (AMD EPYC).", "rev-vdW-DF2 relaxation with a search for a lower electronic state in our DFT code, 3 runs (252 atoms): 84 to 629 s each on 16 vCPUs (AMD EPYC, Intel Xeon).", "r²SCAN+rVV10 search for a lower electronic state in our DFT code, 2 runs (252 atoms): 363 to 428 s each on 16 vCPUs (AMD EPYC).", "r²SCAN+rVV10 spin–orbit single point in our DFT code (252 atoms): 25 s on one H200.", "r²SCAN+rVV10 spin–orbit single point with a search for a lower electronic state in our DFT code, 2 runs (252 atoms): 25 to 46 s each on one H200.", "screened hybrid single point with a search for a lower electronic state in our DFT code (252 atoms): 56 s on one H100."]}